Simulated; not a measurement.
{"formula": "Cs2U2O7", "space_group": "C2/m", "property": "orbital make-up of the electronic states", "method": {"name": "r²SCAN, with Löwdin's projections of the states", "program": "our DFT code", "known_error": "In our tests on 61 crystals, our DFT code and VASP agreed within 0.05 eV on a centre and 1 point on a share nine times in ten, but another choice of orbitals often changes a share by 10 to 60% of itself, and typically moves a centre by 0.1 eV, or by 0.3 for an early metal's d and 0.7 for a metal's p."}, "notes": ["Our DFT code projects the states on free atoms' orbitals, made orthogonal by Löwdin's method, and our own script averages over energy, so counts and shares are approximate.", "A shell's centre is the mean energy of the middle 80% of its filled states, over all its element's atoms, and its marks are the means around their 10% and 90% points. Its count includes its share of the bonds, so a formally empty shell has one too.", "What a shell has below the lowest energy that is counted, as in the 2s bands of N, O and F, is left out, so its count can be short.", "Energies are from the valence-band top, and states are counted down to −12 eV, or −17 for Cs 5p. A shell may have gaps between its marks, so its centre is a mean and needn't be a level. Weight in a distant band can pull a mark far out, and the centre too.", "In reality the 5f states of U are much changed by spin–orbit coupling and by correlation, which are left out, so their figures are only a rough guide.", "The shares of the highest filled and the lowest empty state are means over any states that are degenerate with them. Those within 0.3 eV can differ, since a flatter band nearby can outweigh that state.", "The rest of the states lies in shells that aren't named, such as most elements' outer s, or in no orbital, as between the atoms. Most metals' empty p shells aren't projected on, so their neighbours' counts and shares take in part of that weight.", "The empty d shell of Cs isn't projected on, so the other atoms' shares take in part of that weight.", "The d shell of U is wide enough to take in part of the neighbours' states, so its weight in the filled states can be too high.", "These states are calculated without spin–orbit coupling, which would split Cs 5p.", "The remaining notes are on the crystal's structure and ground state.", "Where empty 5f levels set the gap, that in r²SCAN can be far narrower than a hybrid functional's, and we haven't tested it against measurement.", "With spin–orbit coupling a gap in r²SCAN is usually too narrow, so it needn't be nearer the real one than the gap without."], "values": {"filled_shells": {"Cs 5p": {"electrons_per_atom": 5.9, "centre_eV": -7.01, "lower_mark_eV": -7.5, "upper_mark_eV": -6.1}, "U 6d": {"electrons_per_atom": 1.7, "centre_eV": -3.37, "lower_mark_eV": -4.5, "upper_mark_eV": -2.3}, "U 5f": {"electrons_per_atom": 2.5, "centre_eV": -2.05, "lower_mark_eV": -3.1, "upper_mark_eV": -0.7}, "O 2p": {"electrons_per_atom": 4.5, "centre_eV": -2.43, "lower_mark_eV": -3.8, "upper_mark_eV": -0.8}}, "shares_within_0.3_eV_of_the_valence_band_top_percent": {"O 2p": 73, "U 5f": 17, "the rest": 10}, "shares_within_0.3_eV_of_the_conduction_band_bottom_percent": {"U 5f": 97, "O 2p": 2, "U 6d": 1, "the rest": 1}, "shares_of_the_highest_filled_state_percent": {"O 2p": 71, "U 5f": 18, "the rest": 11}, "shares_of_the_lowest_empty_state_percent": {"U 5f": 99, "U 6d": 1}}, "structure": {"cell": {"a": 14.574, "b": 4.338, "c": 7.552, "beta": 113.6}, "sites": [["Cs", "4i", 0.3977, 0, 0.5846], ["U", "4i", 0.1473, 0, 0.9917], ["O", "2a", 0, 0, 0], ["O", "4i", 0.089, 0, 0.7241], ["O", "4i", 0.1997, 0, 0.2591], ["O", "4i", 0.3094, 0, 0.0044]], "relaxed_in": "r²SCAN", "starting_structure": "a calculated one from the Materials Project"}, "ground_state": {"method": "r²SCAN", "program": "our DFT code", "energy_above_hull_meV_per_atom": 7, "magnetic_order": "none"}, "notes_on_the_results": {"notes": ["The highest energy at which Cs 5p holds most of the states is −6.56 eV, and the next band begins 2.10 eV above that.", "The remaining notes are on the crystal's structure and ground state.", "The crystal lies 7 meV per atom above another structure of this formula, one built by analogy with a form of Ba₂U₂O₇, in space group Imma."]}, "run_times": {"this_property": ["Our DFT code, r²SCAN single point with density of states (11 atoms, 144 k-points, 1,568-point k-mesh for the density of states): 42 s on 16 vCPUs (AMD EPYC)."]}}